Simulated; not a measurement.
{"property": "adsorption energy", "adsorbate": "SF6", "adsorbate_name": "sulfur hexafluoride", "adsorbate_formula": "F6S", "surface": "bare CoSi₂(111), ending in a Si–Co–Si trilayer", "series": ["Adsorption of fluorinating gases on bare CoSi₂(111), ending in a Si–Co–Si trilayer, changing the gas", "Adsorption of compounds of S on bare CoSi₂(111), ending in a Si–Co–Si trilayer, changing the ligands", "Adsorption of the compounds MF6 on bare CoSi₂(111), ending in a Si–Co–Si trilayer, changing the central atom M", "Adsorption of SF6 on bare silicides and aluminides, changing the compound"], "definition": "The energy of the slab with one adsorbate, less those of the relaxed clean slab and the free adsorbate, so that a negative one means binding. It has no zero-point, thermal or spin–orbit term.", "method": "Plane-wave PAW DFT, with a dipole correction and Gaussian smearing of 0.2 eV, extrapolated to none. r²SCAN+rVV10 relaxed the slabs at a cutoff of 570 eV with a shifted 3×3 mesh. rev-vdW-DF2 and vdW-DF2 each relaxed the lowest structure and its references again, with no search of its own (so a looser form may be lower in it) and with the slab scaled to its own lattice, at 510 eV (570 for vdW-DF2). The free adsorbate is in a box, at Γ with 0.01 eV of smearing. The DFT code's cutoffs are the middle of a smooth edge, and its single points have its search for lower electronic states. The slab's runs have no spin.", "slab": "The slab was cut from the bulk crystal, with 3 Si–Co–Si trilayers. The lowest is held at the bulk's places. Its cell has 54 Si and 27 Co, and one adsorbate on one side, which is 0.91 per nm².", "search": "The learned potential PET-MAD with D3 and another learned potential proposed poses from 240 starts and 48 further moves. DFT took a few steps in 13 trials, and went on to relax 6. The search was for the whole molecule, and didn't look for its reactions, whose products may lie much lower. Starts were put in contact, so a barrier may lie between the gas and a structure here.", "known_errors": "This sort of face wasn't checked against measurements. On others r²SCAN+rVV10 mostly bound small adsorbates too strongly, with mean errors of 23% for atoms, radicals and CO on bare metals, 31% for other molecules there and 41% on bare conducting compounds. Against the RPA on its own structures, on Cu, Ru, Mo and TiN, r²SCAN+rVV10 bound molecules more strongly by 0.42 eV on average (44%, in 38 cases), and atoms and radicals by 0.45 eV (12%, in 17). rev-vdW-DF2 did so by 21% and 13%. In 70 random cases, two searches that were at least as thorough as this one differed by over 0.05 eV in five (by up to 1.2 eV, or about 50%), and in a sixth only one of them found a minimum with the molecule whole. So a lower structure is missed in a few per cent or more. In 25 cases, 1.3 to 2 times the area moved the energy by 0.02 eV on average (1%), and 0.19 at most. On ten metallic faces two more held layers moved CO's and O's energies by 0.06 eV on average (2%), and by 0.13 at most.", "adsorption_energy_eV": {"r²SCAN+rVV10": -0.22, "rev-vdW-DF2": -0.18, "vdW-DF2": -0.22}, "agreement": "The 3 functionals agree on the sign. They span 0.04 eV, or 18% of r²SCAN+rVV10's value.", "lower_product_from_another_start": {"about": "So in r²SCAN+rVV10 the whole adsorbate is at best metastable. The barrier to this wasn't calculated and may be high, and other products may lie lower.", "binding": "It is split into F3S (bonded to the surface's Co) and 3 × F (bonded to the surface's Si). Within the adsorbate 3 S–F bonds opened.", "energy_from_the_same_zero_eV": {"r²SCAN+rVV10": -5.48, "rev-vdW-DF2": -5.22, "vdW-DF2": -5.67}}, "in_r²SCAN+rVV10": {"geometry": {"about": "A bond here is a distance within 0.4 Å of the sum of two covalent radii, or 0.3 Å with H.", "binding": "No atom of it is within bonding distance of the surface, and it has no ordinary hydrogen bond.", "pair_that_comes_nearest_to_a_bond_ang": {"adsorbate F to surface Si": 3.6}, "height_of_its_lowest_F_over_the_outermost_Si_ang": 3.09, "its_most_changed_bonds_free_and_adsorbed_ang": {"S–F": [[1.574, 1.576], [1.574, 1.576], [1.574, 1.576], [1.574, 1.573]]}, "largest_move_in_the_slab_but_for_H_ang": {"Co": 0.02}, "shortest_distance_to_its_periodic_images_ang": 9.03}, "parts_of_the_energy_eV": {"straining_the_slab": 0.0, "straining_the_adsorbate": 0.0, "joining_the_two_in_those_shapes": -0.22}, "rVV10's_term_within_the_whole_eV": -0.18, "bader_charges_e": {"net_on_the_adsorbate's_atoms": -0.04}, "dipole_of_the_free_adsorbate_debye": 0.0, "work_function_clean_and_covered_eV": [5.33, 5.27], "structure": {"about": "In Å, from the slab's nearest atom, with z along the outward normal.", "cell_ang": [[11.259, 0.0, 0.0], [-5.629, 9.75, 0.0], [0.0, 0.0, 29.0]], "adsorbate": ["S 1.89 1.01 4.02", "F 0.80 0.33 4.93", "F 1.92 -0.27 3.10", "F 3.02 0.39 4.92", "F 0.76 1.63 3.12", "F 1.86 2.29 4.94", "F 2.99 1.69 3.12"], "nearest_atoms_of_the_slab": ["Si 0.00 0.00 0.00", "Si 3.75 0.00 0.00", "Si 1.88 3.25 0.00", "Co 1.88 1.08 -0.67", "Si 1.88 -3.25 0.02", "Si 5.63 3.25 0.02", "Si -1.88 3.25 0.02", "Co 3.76 -2.17 -0.64", "Si 1.88 -1.09 -1.44", "Co 0.00 -2.17 -0.64"]}}, "as_the_other_functionals_relaxed_it": {"rev-vdW-DF2": {"lattice_longer_by_percent": 0.8, "distance_from_its_F_to_Si_ang": 3.65}, "vdW-DF2": {"lattice_longer_by_percent": 3.1, "distance_from_its_F_to_Si_ang": 3.56}}, "orbital_levels_from_the_vacuum_eV": {"about": "An empty level within 1.2 eV of the vacuum is left out.", "r²SCAN+rVV10": {"free_adsorbate": {"highest_filled": -10.69, "lowest_empty": -2.46}}}, "runs_below": "They are those on the slab with its adsorbate, and any that ran out of memory. The references' had like inputs, and are left out with their warnings. The first steps were stopped after six on purpose, which the DFT code can call a failure.", "run_times": ["relaxations with a learned potential, and not DFT (88 atoms): 12 s on one shared H100.", "search for poses with the learned potential PET-MAD-S 1.6.0 and D3 (88 atoms): 1,520 s on 16 vCPUs (AMD EPYC).", "r²SCAN+rVV10 first steps from several poses in the DFT code, 4 runs (88 atoms): 527 to 2,579 s each on 8 vCPUs (AMD EPYC, Intel Xeon).", "r²SCAN+rVV10 relaxation, 5 runs (88 atoms): 98 to 960 s each on 8 vCPUs (AMD EPYC, Intel Xeon).", "r²SCAN+rVV10 single point, 4 runs (88 atoms): 288 to 345 s each on 8 vCPUs (AMD EPYC).", "rev-vdW-DF2 relaxation, 2 runs (88 atoms): 203 to 230 s each on 8 vCPUs (AMD EPYC).", "rev-vdW-DF2 single point, 2 runs (88 atoms): 78 to 79 s each on 8 vCPUs (AMD EPYC).", "vdW-DF2 relaxation, 2 runs (88 atoms): 556 to 728 s each on 8 vCPUs (AMD EPYC, Intel Xeon).", "vdW-DF2 single point, 2 runs (88 atoms): 177 to 185 s each on 8 vCPUs (Intel Xeon)."]}